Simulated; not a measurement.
{"formula": "C10H19Cl2N5O2", "space_group": "P2_1", "property": "spin–orbit splittings at the band edges", "method": {"name": "r²SCAN with spin–orbit coupling", "program": "dft", "known_error": "In our tests on 11 semiconductors with no atom heavier than tellurium, r²SCAN's split-off energies were typically 5% under the measured ones (in Carrier and Wei, arXiv:cond-mat/0403409), while its gaps are usually too narrow, and its spin splittings have had only one test against measurement (Sakano et al., arXiv:1205.3005)."}, "notes": ["The bands, and so the gap, were made self-consistent with spin–orbit coupling, with no atom moved.", "Coordinates of k are in the reciprocal axes of the conventional cell.", "The remaining notes are on the crystal's structure and ground state.", "In a crystal of molecules, the gap in r²SCAN+rVV10 was typically 35 to 45% narrower than by G₀W₀ in our tests."], "values": {"r²SCAN_gap_without_the_coupling_eV": 4.86, "r²SCAN_gap_with_the_coupling_eV": 4.86, "valence_top_at": "zone-boundary point k = (0.5, 0, −0.5)", "conduction_bottom_at": "zone-boundary point k = (0.5, 0, 0)", "valence_spin_splitting_meV": 0, "valence_spin_splitting_coefficient_α_eV_Å": "under 0.05", "conduction_spin_splitting_meV": 0, "conduction_spin_splitting_coefficient_α_eV_Å": "under 0.05"}, "structure": {"cell": {"a": 7.462, "b": 7.329, "c": 13.774, "beta": 105.79}, "sites": [["C", "2a", 0.0245, 0, 0.1529], ["C", "2a", 0.1191, 0.3546, 0.8726], ["C", "2a", 0.1566, 0.2171, 0.814], ["C", "2a", 0.2098, 0.5443, 0.4378], ["C", "2a", 0.2222, 0.9274, 0.1628], ["C", "2a", 0.2602, 0.605, 0.2059], ["C", "2a", 0.279, 0.5787, 0.5506], ["C", "2a", 0.292, 0.3998, 0.608], ["C", "2a", 0.2962, 0.4576, 0.2864], ["C", "2a", 0.3438, 0.182, 0.967], ["H", "2a", 0.008, 0.6076, 0.9041], ["H", "2a", 0.0212, 0.0616, 0.2246], ["H", "2a", 0.0128, 0.6453, 0.563], ["H", "2a", 0.0945, 0.1817, 0.7361], ["H", "2a", 0.1389, 0.8258, 0.542], ["H", "2a", 0.1564, 0.3328, 0.5918], ["H", "2a", 0.1913, 0.7274, 0.6566], ["H", "2a", 0.1701, 0.374, 0.2708], ["H", "2a", 0.2341, 0.8755, 0.0906], ["H", "2a", 0.2425, 0.4079, 0.0305], ["H", "2a", 0.2875, 0.8108, 0.309], ["H", "2a", 0.3228, 0.0377, 0.1874], ["H", "2a", 0.3421, 0.4253, 0.6888], ["H", "2a", 0.3416, -0.01, 0.8525], ["H", "2a", 0.3879, 0.3085, 0.5849], ["H", "2a", 0.4142, 0.6468, 0.5692], ["H", "2a", 0.4085, 0.3724, 0.2744], ["H", "2a", 0.4512, 0.1332, 0.0312], ["H", "2a", 0.4779, 0.5189, 0.4325], ["O", "2a", 0.0416, 0.5342, 0.3961], ["O", "2a", 0.2235, 0.5592, 0.1159], ["N", "2a", 0.1448, 0.7027, 0.5793], ["N", "2a", 0.238, 0.3286, 0.9675], ["N", "2a", 0.2702, 0.7791, 0.235], ["N", "2a", 0.2959, 0.1134, 0.8743], ["N", "2a", 0.3423, 0.5186, 0.39], ["Cl", "2a", 0.2498, 0.0068, 0.438], ["Cl", "2a", 0.3594, 0.7318, 0.805]], "relaxed_in": "r²SCAN+rVV10", "starting_structure": "a measured one from the Crystallography Open Database"}, "ground_state": {"method": "r²SCAN+rVV10", "program": "dft", "energy_above_hull_meV_per_atom": 134, "magnetic_order": "none"}, "notes_on_the_results": {"notes": ["Without the coupling, neither edge is a threefold level that lies clear of the other bands, so no split-off energy is given.", "Spins at the valence edge: the band's two branches lie within 1 meV of each other. Near the zone-boundary point k = (0.5, 0, −0.5) they have no splitting that is linear in k, or one with a coefficient under 0.05 eV Å. The fit gives about 0.026, which is too small to be resolved here.", "Spins at the conduction edge: the band's two branches lie within 1 meV of each other. Near the zone-boundary point k = (0.5, 0, 0) they have no splitting that is linear in k, or one with a coefficient under 0.05 eV Å."]}, "run_times": {"this_property": ["r²SCAN single point, 2 runs (76 atoms): 15 s (12 k-points) and 21 s (60 k-points) on 16 vCPUs.", "r²SCAN single point with band energies, 2 runs (76 atoms, 12 k-points): 24 s (bands at 22 k-points) and 92 s (bands at 61 k-points) on 16 vCPUs.", "r²SCAN+SOC single point with band energies (76 atoms, 12 k-points, with a search for the band edges over many further k-points): 4.2 min on 16 vCPUs (AMD EPYC).", "Together these used 1.8 vCPU-hours."]}}